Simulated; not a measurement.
{"formula": "ScAg6Zn5", "space_group": "Cmmm", "property": "optical response and colour of a metal", "method": {"name": "r²SCAN", "program": "dft", "known_error": "In our tests on 21 metals, its reflectance near 633 nm missed the measured one by 4 percentage points in the median, but by 19 to 28 in copper, TiN and AuAl₂, and in an earlier test by 38 in VN."}, "notes": ["The spectrum is that of independent particles, without local fields or spin–orbit coupling. The free electrons' damping isn't calculated, but taken as 0.1 eV. The transitions between bands are smeared by 0.1 eV, and their lifetimes, which would smooth peaks and dips, are left out.", "A reflectance is a flat surface's at normal incidence, and the colour is that of its mirror reflection in daylight. They and ε are means over polarisations. The film is free-standing and has that mean ε, and the sunlight is AM1.5G. The sphere is far smaller than the wavelength, and a value for a range is a mean over photon energy.", "r²SCAN puts the filled d bands of Ag too high, so any transitions from them begin too low, in a true metal by some tenths of an eV.", "The lowest plasmon is taken as the first energy at which ε₁ rises through zero with an ε₂ under 2, or under 5 if that zero is sharp. The strongest peak of energy loss can lie far higher. Over 8 eV ε₁ often grazes zero, so the plasmon can be many eV wide, and another zero could have counted. Its energy hasn't been tested against measurement."], "structure": {"cell": {"a": 4.32, "b": 12.766, "c": 7.051}, "sites": [["Sc", "2a", 0, 0, 0], ["Ag", "4l", 0, 0.5, 0.2605], ["Ag", "8n", 0, 0.1702, 0.2624], ["Zn", "2d", 0, 0, 0.5], ["Zn", "4i", 0, 0.331, 0], ["Zn", "4j", 0, 0.3381, 0.5]], "relaxed_in": "r²SCAN", "starting_structure": "a calculated one from the Alexandria database"}, "values": {"unscreened_plasma_energy_of_free_electrons_eV": 5.15, "least_unscreened_plasma_energy_over_polarisations_eV": 4.6, "polarisation_of_plasmon_and_onset": "along a", "lowest_plasmon_eV": 10.7, "interband_onset_eV": null, "reflectance_percent": {"450 nm": 68, "550 nm": 69, "633 nm": 70, "650 nm": 70}, "permittivity_at_633_nm": {"ε1": -16, "ε2": 22}, "interband_ε2": {"0.5 eV": 92, "0.75 eV": 65, "1 eV": 59, "1.25 eV": 39, "1.5 eV": 31, "2 eV": 21, "3 eV": 9.2, "5 eV": 4.0}, "plasmonic_quality_−ε1/ε2_at_633_nm": 0.72, "colour_CIELAB": {"L*": 87, "a*": 1, "b*": 2, "C*": 2}, "sunlight_absorbed_by_an_opaque_piece_percent": 27, "daylight_through_a_10_nm_film_percent": 21, "width_of_hyperbolic_range_eV": 0.0, "absorption_of_a_small_sphere_in_water_um2_per_um3": {"400 to 700 nm": 15, "700 to 1350 nm": 3.2}, "mean_interband_ε2_from_800_to_2500_nm": 54}, "ground_state": {"method": "r²SCAN", "program": "dft", "energy_above_hull_meV_per_atom": 70, "magnetic_order": "none"}, "notes_on_the_results": {"notes": ["The free electrons' plasma energy is 5.15 eV (5.9 along a, 4.8 along b and 4.6 along c). The plasmon is given for light polarised along a, where the crystal conducts best. With the transitions between bands, the lowest plasmon lies at 10.70 eV, where that polarisation's ε₁ rises through zero and ε₂, with the free electrons' part, is 1.4.", "For light polarised along a, the ε₂ of the transitions between bands is already over 1 at 0.3 eV, the lowest energy that is looked at, so no onset is given. A clear window, in which it stays under 1 just above the plasmon, is looked for only where the plasmon lies under 5 eV.", "At 633 nm, depending on the polarisation, it reflects 65% along a, 71% along b and 74% along c, a contrast of 9 points.", "The absorption of a small sphere of it in water has no strong, clear peak between 0.5 and 5 eV, but rises to 121 μm² per μm³ by 5 eV. The sphere's plasmon needs ε₁ near −3.5 and a small ε₂.", "The remaining notes are on the crystal's structure and ground state.", "The crystal's relaxation began in space group P2/m with 12 atoms in the primitive cell, and ended within 0.03 Å of the higher symmetry of space group Cmmm."]}, "run_times": {"this_property": ["r²SCAN single point with independent-particle optics (12 atoms, 288 k-points, 144-point k-mesh for the optics, 158 bands, k·p interpolation between the k-points): 2.5 min on 4 vCPUs (Intel Xeon)."]}}